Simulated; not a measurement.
{"material": "amorphous Si₀.₉Zn₀.₁O₁.₉ on InGaP₂", "family": "amorphous insulators on silicon, germanium and other cubic channels", "design": {"channel": "InGaP2", "host": "Si", "guest": "Zn", "share": 0.1, "nitrogen": 0}, "what": "one cell of amorphous Si₀.₉Zn₀.₁O₁.₉", "formula": "Zn4O76Si36", "method": "Quenched from the melt with the learned potential PET-MAD, which also gave the vibrations, and relaxed with its cell in r²SCAN (our DFT code). The gap with vibrations is from one snapshot, so its difference from the gap at rest is noisy. A gap is at Γ. It passes over one filled level for every 20 anions, and up to as many empty ones that are spread over fewer than ten atoms. The optical permittivity is from r²SCAN in VASP.", "check_against_measurements": {"summary": "This method failed its check, against internal photoemission from one group on 12 channels and photoemission from seven groups on silicon. Between channels, a change in the insulator's conduction edge over the channel's valence edge was 0.68 eV off (root mean square), where 0.5 was allowed and predicting no change gives 0.70. A change of insulator was 0.69 eV off for electrons, against 0.64, and 0.87 for holes, against 0.92. Without silica, both were about twice as far off as predicting no change. Against internal photoemission, the conduction edges of insulators other than silica lay 0.5 eV too low on silicon, on average, and 0.5 eV too high on germanium. Barriers for holes were 0.7 eV too high on average, and Al₂O₃'s and HfO₂'s on silicon 0.9 to 2.3 eV too high. Nine of the alloy channels weren't compared, SiGe among them. The channel's gap, which the barrier for electrons subtracts, is unchecked, as are the density, the permittivity and the bonds.", "properties": {}}, "caveats": ["By our own rule, a cell is partly crystallised if its cations' strongest Bragg peak is over half a perfect crystal's. Glassy ones have 0.15 to 0.4 of it, and some lie between.", "The hybrid's gaps of these glasses can miss those of real films by about 2 eV either way. Silica's is 9.9 eV against a measured 8.9 (Afanas'ev and Stesmans, 2000)."], "quench_ps": 13.8, "partly_crystallised": false, "density_g_cm3": 2.404, "optical_permittivity_zz": 2.211, "gap_ev": {"r2scan": 4.442, "hse06": 5.741, "dielectric_dependent_pbe0": 8.667, "dielectric_dependent_pbe0_with_vibrations": 8.04}, "cations": {"Si": {"anions_around": 4.0, "median_bond_angstrom": 1.619}, "Zn": {"anions_around": 3.25, "median_bond_angstrom": 1.909}}, "largest_force_left_ev_angstrom": 0.029, "structure_from_learned_potential": {"lattice_angstrom": [[11.99, 0.0, 0.0], [0.0, 11.99, 0.0], [0.0, 0.0, 11.99]], "sites_fractional": [["O", 0.7177, 0.014, 0.8256], ["Zn", 0.5522, 0.5268, 0.3381], ["O", 0.0646, 0.137, 0.4888], ["Si", 0.9077, 0.2062, 0.9918], ["Si", 0.2179, 0.9206, 0.1159], ["O", 0.8398, 0.4942, 0.4818], ["O", 0.6468, 0.5868, 0.5106], ["Si", 0.5037, 0.0759, 0.4009], ["Si", 0.2948, 0.0074, 0.9012], ["O", 0.3985, 0.2882, 0.6744], ["O", 0.8863, 0.6614, 0.8495], ["O", 0.5723, 0.7371, 0.6434], ["O", 0.3125, 0.6869, 0.7495], ["O", 0.7449, 0.6485, 0.0205], ["Si", 0.4157, 0.3658, 0.7833], ["O", 0.0106, 0.1839, 0.9083], ["O", 0.7316, 0.8209, 0.1829], ["Si", 0.6896, 0.9427, 0.5083], ["O", 0.9083, 0.9331, 0.2139], ["O", 0.042, 0.5136, 0.5451], ["O", 0.5913, 0.1882, 0.851], ["Zn", 0.8954, 0.0961, 0.4471], ["O", 0.3977, 0.867, 0.649], ["Si", 0.3435, 0.5944, 0.8424], ["O", 0.0033, 0.1083, 0.2947], ["O", 0.08, 0.1795, 0.7061], ["Si", 0.7085, 0.4667, 0.4909], ["Si", 0.2969, 0.8191, 0.7267], ["O", 0.5071, 0.1648, 0.0601], ["Si", 0.4761, 0.6779, 0.1896], ["O", 0.1395, 0.6223, 0.1413], ["Si", 0.5831, 0.523, 0.8453], ["Si", 0.2396, 0.6736, 0.0676], ["O", 0.8828, 0.339, 0.2704], ["O", 0.153, 0.326, 0.5583], ["Si", 0.7165, 0.1487, 0.8226], ["O", 0.3449, 0.3146, 0.4602], ["O", 0.4649, 0.646, 0.319], ["O", 0.5413, 0.8811, 0.8099], ["O", 0.1023, 0.9896, 0.1333], ["Si", 0.1402, 0.1963, 0.5919], ["O", 0.6267, 0.0186, 0.4155], ["Si", 0.7863, 0.2701, 0.5935], ["O", 0.6911, 0.5751, 0.7845], ["Si", 0.115, 0.1545, 0.3597], ["O", 0.1821, 0.065, 0.8572], ["Si", 0.0214, 0.6101, 0.206], ["Si", 0.8767, 0.4032, 0.1554], ["O", 0.1587, 0.691, 0.4959], ["O", 0.8889, 0.512, 0.6999], ["O", 0.6513, 0.4185, 0.3782], ["O", 0.2656, 0.1448, 0.5794], ["Si", 0.6756, 0.5425, 0.0685], ["Si", 0.5742, 0.1393, 0.1779], ["O", 0.517, 0.8033, 0.1634], ["O", 0.919, 0.1121, 0.0894], ["O", 0.7918, 0.6979, 0.6406], ["O", 0.7946, 0.1935, 0.921], ["O", 0.6961, 0.3731, 0.5882], ["Si", 0.0586, 0.0994, 0.8145], ["O", 0.2159, 0.8919, 0.4472], ["O", 0.1527, 0.2832, 0.3466], ["O", 0.1835, 0.8387, 0.6585], ["O", 0.2018, 0.8028, 0.0536], ["O", 0.4777, 0.6069, 0.8695], ["O", 0.6283, 0.9113, 0.0056], ["O", 0.0429, 0.5906, 0.337], ["O", 0.2602, 0.6139, 0.9476], ["O", 0.6813, 0.214, 0.1917], ["Si", 0.6783, 0.7077, 0.566], ["Si", 0.1135, 0.5752, 0.4487], ["Si", 0.376, 0.2244, 0.5587], ["O", 0.7521, 0.4607, 0.1402], ["O", 0.5375, 0.4226, 0.7689], ["O", 0.7373, 0.802, 0.857], ["O", 0.4958, 0.1545, 0.2911], ["O", 0.3262, 0.4681, 0.7934], ["O", 0.9086, 0.3279, 0.0463], ["Si", 0.5281, 0.8601, 0.678], ["Si", 0.8645, 0.8185, 0.1575], ["Si", 0.2828, 0.9592, 0.355], ["Zn", 0.9413, 0.9368, 0.6426], ["O", 0.358, 0.6603, 0.1293], ["O", 0.9374, 0.717, 0.2053], ["O", 0.6007, 0.0058, 0.1882], ["O", 0.4114, 0.2942, 0.8984], ["O", 0.2152, 0.4889, 0.4194], ["O", 0.5726, 0.5877, 0.1457], ["O", 0.9626, 0.5071, 0.1467], ["O", 0.7579, 0.192, 0.6998], ["O", 0.2216, 0.0797, 0.3354], ["O", 0.6952, 0.8088, 0.4773], ["O", 0.8834, 0.8149, 0.0222], ["Si", 0.8154, 0.7316, 0.9408], ["Si", 0.8146, 0.613, 0.745], ["Si", 0.9844, 0.036, 0.1759], ["Si", 0.6554, 0.9064, 0.8757], ["O", 0.2769, 0.8979, 0.235], ["O", 0.299, 0.8855, 0.8435], ["O", 0.6072, 0.9504, 0.6163], ["O", 0.912, 0.3261, 0.6024], ["O", 0.4057, 0.0796, 0.8772], ["O", 0.6236, 0.4751, 0.9645], ["O", 0.7856, 0.2103, 0.471], ["Si", 0.926, 0.4601, 0.5816], ["Si", 0.4805, 0.1806, 0.9283], ["O", 0.0117, 0.8603, 0.5286], ["O", 0.2941, 0.996, 0.0359], ["Si", 0.1378, 0.8204, 0.5316], ["Zn", 0.744, 0.2813, 0.3178], ["Si", 0.2178, 0.3579, 0.4425], ["Si", 0.6203, 0.885, 0.1371], ["O", 0.816, 0.9858, 0.5326], ["O", 0.4779, 0.1506, 0.5125], ["O", 0.977, 0.0012, 0.7773], ["O", 0.4098, 0.9787, 0.3928]]}, "structure_after_r2scan": {"lattice_angstrom": [[11.888, 0.11, 0.021], [0.11, 12.113, -0.011], [0.021, -0.011, 11.936]], "sites_fractional": [["O", 0.7234, 0.0185, 0.8193], ["Zn", 0.5502, 0.5445, 0.3361], ["O", 0.0613, 0.1356, 0.498], ["Si", 0.9014, 0.2036, 0.9985], ["Si", 0.2186, 0.9235, 0.1167], ["O", 0.835, 0.4939, 0.4786], ["O", 0.643, 0.593, 0.5079], ["Si", 0.4993, 0.0674, 0.4014], ["Si", 0.2946, 0.0014, 0.9006], ["O", 0.4028, 0.2905, 0.6726], ["O", 0.8882, 0.654, 0.8477], ["O", 0.5774, 0.7417, 0.6466], ["O", 0.3202, 0.6866, 0.7439], ["O", 0.7414, 0.6596, 0.0147], ["Si", 0.4158, 0.3657, 0.7841], ["O", 0.0063, 0.1756, 0.9173], ["O", 0.7407, 0.8266, 0.1815], ["Si", 0.6919, 0.9416, 0.5053], ["O", 0.927, 0.9221, 0.21], ["O", 0.0384, 0.508, 0.5406], ["O", 0.5856, 0.1842, 0.8515], ["Zn", 0.8856, 0.1033, 0.4435], ["O", 0.3998, 0.8697, 0.6486], ["Si", 0.3454, 0.596, 0.84], ["O", 0.999, 0.1036, 0.3015], ["O", 0.0833, 0.1851, 0.7169], ["Si", 0.7022, 0.4715, 0.4884], ["Si", 0.3005, 0.8176, 0.7253], ["O", 0.4947, 0.1594, 0.0584], ["Si", 0.4795, 0.6942, 0.1866], ["O", 0.1466, 0.6204, 0.1393], ["Si", 0.5857, 0.5202, 0.8497], ["Si", 0.2403, 0.6812, 0.0649], ["O", 0.8737, 0.3358, 0.2748], ["O", 0.1504, 0.3233, 0.5606], ["Si", 0.7141, 0.1516, 0.8225], ["O", 0.3427, 0.3066, 0.4594], ["O", 0.4644, 0.6662, 0.3169], ["O", 0.5465, 0.8874, 0.8102], ["O", 0.1092, 0.0058, 0.1321], ["Si", 0.1388, 0.1962, 0.5986], ["O", 0.6256, 0.0125, 0.4102], ["Si", 0.7772, 0.2736, 0.5908], ["O", 0.6905, 0.5725, 0.7838], ["Si", 0.1114, 0.1483, 0.368], ["O", 0.176, 0.053, 0.862], ["Si", 0.0292, 0.6049, 0.2064], ["Si", 0.8804, 0.4031, 0.1616], ["O", 0.1652, 0.6791, 0.5093], ["O", 0.8874, 0.502, 0.6988], ["O", 0.642, 0.4279, 0.3756], ["O", 0.2661, 0.1445, 0.587], ["Si", 0.681, 0.5534, 0.0701], ["Si", 0.5647, 0.1407, 0.1762], ["O", 0.5239, 0.8165, 0.1591], ["O", 0.9087, 0.1103, 0.0983], ["O", 0.7957, 0.6896, 0.6384], ["O", 0.7889, 0.1949, 0.9246], ["O", 0.6889, 0.3794, 0.5862], ["Si", 0.0555, 0.0979, 0.8173], ["O", 0.2133, 0.8764, 0.4452], ["O", 0.1481, 0.2749, 0.3495], ["O", 0.1844, 0.8377, 0.6602], ["O", 0.1902, 0.8073, 0.0572], ["O", 0.4791, 0.6047, 0.8718], ["O", 0.6427, 0.9147, 0.0013], ["O", 0.0508, 0.603, 0.3392], ["O", 0.2603, 0.6226, 0.9438], ["O", 0.6572, 0.2308, 0.1913], ["Si", 0.6815, 0.7089, 0.5661], ["Si", 0.1162, 0.5712, 0.4513], ["Si", 0.3764, 0.2212, 0.5606], ["O", 0.7648, 0.4788, 0.1431], ["O", 0.5408, 0.4172, 0.7785], ["O", 0.749, 0.8084, 0.8465], ["O", 0.4827, 0.1397, 0.2885], ["O", 0.3277, 0.4707, 0.7923], ["O", 0.9048, 0.3248, 0.052], ["Si", 0.5311, 0.8642, 0.6783], ["Si", 0.8734, 0.8143, 0.1518], ["Si", 0.281, 0.9505, 0.36], ["Zn", 0.9437, 0.9358, 0.6377], ["O", 0.3631, 0.6775, 0.1213], ["O", 0.9358, 0.7042, 0.1945], ["O", 0.6165, 0.0149, 0.1815], ["O", 0.4037, 0.2923, 0.8973], ["O", 0.2138, 0.4801, 0.417], ["O", 0.5773, 0.6, 0.1484], ["O", 0.9812, 0.4916, 0.1604], ["O", 0.7524, 0.2008, 0.7012], ["O", 0.2183, 0.0709, 0.3471], ["O", 0.7009, 0.8085, 0.4774], ["O", 0.891, 0.8132, 0.0156], ["Si", 0.8197, 0.7337, 0.9342], ["Si", 0.8157, 0.6056, 0.7438], ["Si", 0.9856, 0.0357, 0.1783], ["Si", 0.6646, 0.9113, 0.8701], ["O", 0.2771, 0.8975, 0.2357], ["O", 0.3035, 0.8801, 0.8445], ["O", 0.6092, 0.9519, 0.614], ["O", 0.9064, 0.3223, 0.5929], ["O", 0.3988, 0.0795, 0.8712], ["O", 0.6302, 0.4792, 0.9707], ["O", 0.7702, 0.2121, 0.4693], ["Si", 0.9224, 0.4551, 0.5767], ["Si", 0.4721, 0.1777, 0.926], ["O", 0.0093, 0.845, 0.5315], ["O", 0.3019, 0.9884, 0.0353], ["Si", 0.1382, 0.8092, 0.5351], ["Zn", 0.7286, 0.289, 0.3155], ["Si", 0.2146, 0.3507, 0.4427], ["Si", 0.6305, 0.8929, 0.1334], ["O", 0.8177, 0.9871, 0.5278], ["O", 0.4777, 0.1445, 0.5128], ["O", 0.9728, 0.0075, 0.7695], ["O", 0.408, 0.9692, 0.4006]]}, "run_times": ["r²SCAN and HSE06 on the channel's crystal in our DFT code (8 atoms): 85 s on 16 vCPUs (Intel Xeon).", "melt, quench and vibrations of the glass with PET-MAD, 6 runs (116 atoms): 1,247 to 2,965 s each on 4 vCPUs (AMD EPYC, Intel Xeon).", "r²SCAN relaxation of the glass in our DFT code, 6 runs (116 atoms): 167 to 259 s each on 16 vCPUs (AMD EPYC, Intel Xeon).", "levels of the glass in our DFT code, once with HSE06 and twice with dielectric-dependent PBE0, 6 runs (116 atoms): 216 to 389 s each on 16 vCPUs (AMD EPYC, Intel Xeon).", "melt and quench of the insulator on the channel with PET-MAD, 10 runs (248 atoms): 866 to 2,378 s each on 16 vCPUs (AMD EPYC, Intel Xeon).", "r²SCAN relaxation of the stack in our DFT code, 10 runs (248 atoms): 156 to 440 s each on 16 vCPUs (AMD EPYC, Intel Xeon)."]}